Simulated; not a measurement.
{"step": "Ti(CH3)2(NH3)Cp2* → Ti(CH3)2Cp2* + NH3*", "abbreviations": {"Cp": "cyclopentadienyl, C5H5"}, "face": "TiN(100)", "about": "Part of a network of reactions for the thermal atomic layer deposition of TiN on itself. The slab was cut from the crystal at rev-vdW-DF2's lattice (a = 4.230 Å), and is 6.4 Å thick, with its lowest 50% of atoms held and N and Ti outermost. In rev-vdW-DF2 it had the lowest surface energy of 6 endings with the film's own formula, of 6 low-index faces that aren't polar, each in its smallest cell. In rev-vdW-DF2's tests of this slab with Cl, CO and an adatom, a finer k-mesh than the energies' moved an energy of adsorption by up to 0.03 eV (1.4%), a wider cell (where the site was the same) by 0.010 eV (0.5%), and more held layers by 0.12 eV (6.2%), where the percentages are of those energies' mean size. Its low work function can bring the program's warning of density in the vacuum, but 7.5 Å more vacuum moved the energies of NH₃, NH₂ and Br by under 0.001 eV (0.1% of their binding). Vibrations are taken on a rigid slab, so by the reduced mass the stretch of a bond to one of its N, other than H's, can be a quarter or more too low.", "method": "Plane-wave PAW DFT in our DFT code. rev-vdW-DF2 made the structures and vibrations, from starts that learned potentials proposed, and r²SCAN+rVV10, optB88-vdW and RPBE are single points on those structures. optB88-vdW is close kin to rev-vdW-DF2, so their agreement shows little, and RPBE has no dispersion, so it binds large fragments too weakly. A star marks what is adsorbed. Each fragment is alone in its cell on a clean face, where a film that grows is crowded and rough. Energies are electronic, with no zero-point energy unless they say so. The slab is Ti60N60, with its lowest 60 atoms held, in a cell of 1.34 nm² by 27.5 Å, with a dipole correction. Its k-mesh is 2×2 shifted for structures and 2×2 shifted for energies, which are extrapolated from a Gaussian smearing of 0.2 eV. Each energy had a search for lower electronic states. rev-vdW-DF2's also tested for a magnet, and the other methods have spin only where it found one. Wavenumbers are with the slab held still, so by the reduced mass the stretch of a bond to one of its atoms is too low, by up to about half where that atom is much the lighter. Reactants and products are each at their lowest found, and apart, from runs that aren't among those timed here. For a metal complex that any cycle doses, a whole silane, H2, O2, O3 and N2O, that is only among the forms in which it lands from the gas. Atoms count as bonded within 1.22 times the sum of their covalent radii plus 0.1 Å, and hollows of different stacking aren't told apart.", "search": "The learned potential PET-MAD began 18 scans and 40 guesses with the bonds half made, and refined the lowest, which it also tried at 24 other places. Another learned potential climbed from 32 copies of the lowest tops. DFT tried 4 of the lowest paths, and a lower one may exist. Moves between sites and conformers are taken to be faster than the step. One calculator jumped between all these structures, which is the likely cause of any warning on its trajectory's energy.", "known_errors": ["Against 15 barriers of small molecules on Ru, Rh, Ir and NiAl, derived from measurements (three are those of functionals that match molecular beams, one of them RPBE), the mean absolute error was 0.41 eV (46% of the mean size) in rev-vdW-DF2, 0.50 (55%) in r²SCAN+rVV10, 0.35 (39%) in optB88-vdW and 0.16 (18%) in RPBE. On average rev-vdW-DF2 put the 7 from the gas 0.56 eV (77%) too low, the 5 splittings on the surface 0.29 eV (31%) too low and the 3 recombinations 0.28 eV (22%) too high. In rev-vdW-DF2, 29 differences between them of over 0.2 eV (0.87 on average) were 58% off, and 86% had the right sign. So rev-vdW-DF2 missed our pass mark (0.2 eV and 25%, with differences under 50% off and 85% right in sign). RPBE met it. Trends between faces are barely tested. No measured case had a halogen, a precursor or a large ligand, or was on Mo or a silicide.", "In all 26 whole reactions that were checked against tabulated enthalpies (of metal halides, carbonyls and RuO₄), all four methods put the way from the gaseous precursor to the film too far uphill, by a mean 1.6 to 1.9 eV a molecule (47% to 57% of the mean size). Their spread doesn't show this error, and how it's shared among the steps is unknown.", "A random 162 steps were searched again on PET-MAD alone, about three times as hard and from another seed. In rev-vdW-DF2 its top was over 0.1 eV lower (about 14% of a typical barrier) in 24, and that much higher in 11. Only 10 of the lower ones were converged saddles that lead to the products, and those were at most 0.5 eV lower.", "As a test of the program alone, VASP made r²SCAN+rVV10 single points on the same structures for 1099 steps of smaller fragments without spin. Its barriers differed from our DFT code's by a mean 0.004 eV (0.6% of their mean size), and by at most 0.03."], "outcome": "The top is a saddle that was converged on DFT's forces, with a negative curvature along its mode. DFT relaxations from its two sides gave the structures before and after it. Those could stop at 0.05 eV/Å, so either may be a shelf and no true minimum.", "top_above_the_reactants_eV": {"r²SCAN+rVV10": 0.71, "optB88-vdW": 0.68, "RPBE": 0.52}, "reaction_energy_eV": {"r²SCAN+rVV10": -0.74, "optB88-vdW": -0.76, "RPBE": -0.98, "signs": "agree"}, "rates": {"about": "By transition-state theory, at kT/h over the highest in free energy of the top and the two sides, with no tunnelling, diffusion or count of equivalent paths. Where two fragments meet, a constant is per site, and is to be multiplied by both coverages. The adsorbate's atoms vibrate harmonically on a rigid slab, with imaginary modes and those under 50 cm⁻¹ raised to that, which understates the entropy of what is loosely bound.", "°C": [200, 300, 400], "forward": {"rev-vdW-DF2_zero_point_change_to_the_top_eV": -0.04, "rev-vdW-DF2_prefactor_over_the_top_at_300_°C_per_s": "4.8e+12", "log10_rate_constant_per_s": {"rev-vdW-DF2": [6.0, 7.2, 8.0], "r²SCAN+rVV10": [5.5, 6.8, 7.7], "optB88-vdW": [5.8, 7.0, 7.9], "RPBE": [7.5, 8.4, 9.1], "range": [2.0, 1.6, 1.4], "range_without_RPBE": [0.5, 0.4, 0.3]}}, "backward": {"rev-vdW-DF2_zero_point_change_to_the_top_eV": -0.11, "rev-vdW-DF2_prefactor_over_the_top_at_300_°C_per_s": "1.7e+12", "log10_rate_constant_per_s": {"rev-vdW-DF2": [-2.6, 0.0, 1.9], "r²SCAN+rVV10": [-2.1, 0.4, 2.2], "optB88-vdW": [-2.1, 0.5, 2.3], "RPBE": [-2.7, 0.0, 1.8], "range": [0.6, 0.5, 0.5], "range_without_RPBE": [0.5, 0.5, 0.4]}}}, "in_rev-vdW-DF2": {"apart": {"Ti(CH3)2(NH3)Cp2*": "no bond to the slab", "Ti(CH3)2Cp2*": "no bond to the slab", "NH3*": "N to 1 Ti"}, "along_the_path": {"before": {"eV_against_the_top_on_the_structures_mesh": -0.26, "parting_Ti1–N30_Å": 2.23, "bonded": "no bond to the slab"}, "top": {"eV_against_the_top_on_the_structures_mesh": 0.0, "parting_Ti1–N30_Å": 2.51, "bonded": "N to 1 Ti"}, "after": {"eV_against_the_top_on_the_structures_mesh": -1.52, "parting_Ti1–N30_Å": 5.33, "bonded": "N to 1 Ti"}}, "at_the_top": {"bonds_to_the_slab_Å": {"N30–Ti(s)": [2.39]}, "own_bonds_Å": {"Ti1–C2": 2.15, "Ti1–C6": 2.17, "C10–C12": 1.39, "Ti1–C14": 2.33, "C12–C14": 1.44, "C14–C16": 1.44, "C10–C18": 1.43, "C16–C18": 1.4, "Ti1–C20": 2.38, "Ti1–C22": 2.37, "C20–C22": 1.42, "Ti1–C24": 2.37, "C22–C24": 1.42, "Ti1–C26": 2.38, "C24–C26": 1.42, "Ti1–C28": 2.39, "C20–C28": 1.42, "C26–C28": 1.42, "Ti1–N30": 2.51}, "bader_charge_e": -0.28, "bader_charges_e": {"Ti1": 1.72, "C2": -0.37, "C6": -0.42, "C10": -0.08, "C12": -0.09, "C14": -0.27, "C16": -0.11, "C18": -0.12, "C20": -0.15, "C22": -0.14, "C24": -0.12, "C26": -0.11, "C28": -0.15, "N30": -1.24}, "work_function_eV": {"clean": 3.18, "with_it": 3.33}, "d_band_centre_of_the_bonded_atoms_when_clean_eV": 0.79, "moment_of_the_cell_μB": 0.33, "largest_move_of_a_slab_atom_Å": 0.06, "wavenumbers_cm-1": "482i 35 44 49 57 69 75 86 100 115 132 165 176 187 202 211 222 247 249 257 272 279 291 318 358 404 452 477 550 566 586 597 598 606 608 650 671 700 711 734 740 792 794 806 811 819 829 833 841 876 881 891 976 995 1009 1013 1026 1041 1049 1057 1059 1117 1123 1129 1224 1252 1327 1352 1364 1366 1379 1386 1392 1400 1404 1425 1429 1433 1444 1486 2849 2907 2935 2981 2998 3005 3050 3069 3082 3101 3116 3124 3130 3141 3146 3163 3277 3424 3554", "structure_Å": "Ti1 0.00 0.00 4.37; C2 1.77 -0.66 5.38; H3 2.50 0.15 5.52; H4 1.60 -1.13 6.36; H5 2.23 -1.41 4.71; C6 1.34 0.59 2.78; H7 1.60 -0.38 2.31; H8 2.28 1.07 3.10; H9 0.84 1.27 2.06; C10 -2.42 -2.97 3.38; H11 -3.37 -3.24 2.89; C12 -2.29 -2.22 4.54; H13 -3.11 -1.81 5.14; C14 -0.89 -2.09 4.84; H15 -0.50 -1.92 5.85; C16 -0.18 -2.82 3.83; H17 0.89 -3.02 3.82; C18 -1.12 -3.34 2.93; H19 -0.89 -4.04 2.12; C20 -1.85 1.41 4.88; H21 -2.82 1.22 4.43; C22 -1.38 0.86 6.10; H23 -1.92 0.17 6.74; C24 -0.06 1.35 6.32; H25 0.58 1.11 7.16; C26 0.28 2.20 5.24; H27 1.23 2.70 5.09; C28 -0.83 2.24 4.35; H29 -0.88 2.81 3.42; N30 -1.35 -0.28 2.28; H31 -0.52 -0.79 1.98; H32 -2.10 -0.82 2.71; H33 -1.34 0.74 2.33; Ti(s) -1.62 -0.20 -0.10"}}, "notes": ["Ti(CH3)2Cp2* is taken as it lands from the gas, with no full bond from its Ti to the slab. A form with one may be much lower, and may be the one in which it lands on another face.", "Whatever has over nine atoms other than H is in a wider cell than the rest. Each energy is taken against its own cell's clean slab."], "run_times": ["a search for a fragment's poses with the learned potential PET-MAD (153 atoms): 1,980 s on 16 vCPUs (AMD EPYC).", "a search for a step's saddles with the learned potential PET-MAD (153 atoms): 2,793 s on 16 vCPUs (AMD EPYC).", "rev-vdW-DF2 search for a saddle and its ends in our DFT code, with the learned potential PET-MAD choosing the steps, 2 runs (153 atoms): 4,338 to 6,822 s each on 16 vCPUs (Intel Xeon).", "rev-vdW-DF2 relaxation of a slab in our DFT code (120 atoms): 53 s on 16 vCPUs (AMD EPYC).", "rev-vdW-DF2 single point on a slab in our DFT code, with a search for lower electronic states, 3 runs (120 to 153 atoms): 42 to 694 s each on 16 vCPUs (AMD EPYC, Intel Xeon).", "r²SCAN+rVV10 single point on a slab in our DFT code, with a search for lower electronic states, 2 runs (120 to 153 atoms): 413 to 839 s each on 16 vCPUs (AMD EPYC, Intel Xeon).", "optB88-vdW single point on a slab in our DFT code, with a search for lower electronic states, 2 runs (120 to 153 atoms): 58 to 669 s each on 16 vCPUs (AMD EPYC, Intel Xeon).", "RPBE single point on a slab in our DFT code, with a search for lower electronic states, 2 runs (120 to 153 atoms): 42 to 1,381 s each on 16 vCPUs (AMD EPYC, Intel Xeon).", "searches for saddles and their ends with a learned potential, and not DFT (153 atoms): 36 s on one shared H100.", "rev-vdW-DF2 force constants of an adsorbate by finite differences in our DFT code, 6 runs (153 atoms): 1,592 to 3,330 s each on 16 vCPUs (AMD EPYC, Intel Xeon)."]}